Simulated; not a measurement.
{"formula": "BaNd2CuO5", "space_group": "P4/mbm", "property": "dielectric response", "method": {"name": "r²SCAN finite displacements for the vibrations and the Born charges, by forces and Berry phases, and HSE06 perturbation theory for the electronic permittivity, at 0 K, in its magnetic order", "program": "our DFT code", "known_error": "In our tests of this method on magnetic insulators in which HSE06 gave a value, most of them with a U, the electronic permittivity was typically 5% from the measured one (12 crystals, whose mean errors reached 10%), and the static one typically 7% (15, many measured at room temperature, whose mean errors reached 21%), but no tested crystal had 4f in the core."}, "notes": ["Perturbation theory here doesn't take r²SCAN with spin, so the electronic permittivity is HSE06's, on the same structure.", "The indices and the reflectance, at normal incidence, hold well below the gap and above the vibrations, and the polarisability is by Clausius and Mossotti's relation. A single permittivity is a mean over directions, and the single index and the reflectance follow from the mean electronic permittivity. The principal indices are listed lowest first, and the birefringence is their spread.", "Tensors have x along a and y in the plane of a and b, and a Born tensor is that of the atom at its site's listed position, with a row for each direction of the field. An element's sites are numbered in the structure's order.", "The listed frequencies are harmonic, at Γ and transverse, with each degenerate set given once. Stability away from Γ wasn't calculated.", "The remaining notes are on the crystal's structure and ground state.", "Nd is calculated as trivalent, with its 4f electrons held in the core, so their moment and levels are left out. Its PAW file is pslibrary's, regenerated with an added f projector that was set by agreement with VASP.", "r²SCAN can choose the wrong magnetic order, or give one to a crystal that really has none."], "caution": "The crystal's structure or ground state is in some doubt; see the notes after the results.", "values": {"static_permittivity": 20.6, "electronic_permittivity": 4.44, "ionic_permittivity": 16.2, "refractive_index": 2.11, "principal_refractive_indices": [2.098, 2.098, 2.122], "birefringence": 0.024, "reflectance_below_the_gap": 0.127, "electronic_polarisability_Å3_per_formula_unit": 16.8, "static_permittivity_tensor": [[20.8, 0, 0], [0, 20.8, 0], [0, 0, 20.3]], "electronic_permittivity_tensor": [[4.4, 0, 0], [0, 4.4, 0], [0, 0, 4.5]], "born_charges_e": [{"site": "Ba", "mean": 2.78, "tensor": [[2.71, -0.06, 0], [0.06, 2.71, 0], [0, 0, 2.92]]}, {"site": "Nd", "mean": 4.08, "tensor": [[4.24, 0.42, 0], [0.42, 4.24, 0], [0, 0, 3.74]]}, {"site": "Cu", "mean": 1.49, "tensor": [[0.99, -0.78, 0], [-0.78, 0.99, 0], [0, 0, 2.51]]}, {"site": "O1", "mean": -2.68, "tensor": [[-2.98, 0.26, 0], [-0.26, -2.98, 0], [0, 0, -2.08]]}, {"site": "O2", "mean": -2.44, "tensor": [[-2.3, -0.21, 0.29], [-0.21, -2.3, 0.29], [0.38, 0.38, -2.71]]}], "infrared_active_frequencies_cm-1": [87, 93, 104, 149, 169, 202, 222, 248, 271, 332, 333, 346, 428, 552, 589], "permittivity_that_each_adds": [0.02, 0.76, 2.68, 3.31, 0.33, 2.23, 0.32, 3.0, 1.28, 0.64, 1.02, 0.01, 0.01, 0.35, 0.23], "other_optical_frequencies_cm-1": [92, 96, 111, 118, 120, 161, 178, 178, 182, 194, 236, 236, 254, 308, 333, 341, 411, 417, 437, 539, 634, 650], "highest_polar_longitudinal_frequency_cm-1": 652}, "measured": ["Measured: static permittivity 17.6 (ceramic, microwave frequency).", "Measured: static permittivity 17.6 (ceramic, microwave frequency (GHz)).", "Measured: static permittivity 22.1 (ceramic, microwave frequency)."], "structure": {"cell": {"a": 6.72, "c": 5.824}, "sites": [["Ba", "2a", 0, 0, 0], ["Nd", "4h", 0.1723, 0.6723, 0.5], ["Cu", "2d", 0, 0.5, 0], ["O", "2b", 0, 0, 0.5], ["O", "8k", 0.3612, 0.8612, 0.2413]], "relaxed_in": "r²SCAN", "starting_structure": "a measured one from the Crystallography Open Database"}, "ground_state": {"method": "r²SCAN", "program": "our DFT code", "energy_above_hull_meV_per_atom": 0, "magnetic_order_without_4f_moments": "ferromagnetic", "kind_of_order_is_decided_in_this_method": false}, "notes_on_the_results": {"notes": ["Of the 16.2 that the ions add to the mean permittivity, 3.31 comes from the vibration at 149 cm⁻¹ (kinetic energy 65% Cu, 19% O and 11% Nd), 3.00 from that at 248 cm⁻¹ (70% O and 28% Cu) and 2.68 from that at 104 cm⁻¹ (71% Ba and 13% O). The lowest vibration that adds 0.1 or more is at 93 cm⁻¹ (72% Ba and 25% Nd), and adds 0.76. The polar vibrations' mean frequency, weighted by what each adds and taken over inverse squares, is 159 cm⁻¹.", "The lowest optical vibration's kinetic energy is 93% Ba, and the highest one's 99% O.", "The structure's symmetry forbids piezoelectricity.", "For comparison, the crystal was relaxed again and calculated wholly in PBEsol, with a U of 7 eV on Cu. Its volume there is 1.8% smaller. Its gap on the k-mesh is then 1.59 eV. That gives a mean electronic permittivity of 5.39 and a static one of 23.0, with the lowest vibration at 84 cm⁻¹. That relaxation, and any run in PBEsol with phonons or Berry phases, count in this record's times, but not in its values.", "The remaining notes are on the crystal's structure and ground state.", "The magnetic order is undecided, since the lowest states are too close to rank with confidence.", "The gap depends on the order: in r²SCAN and on the same k-points, another state, with opposed spins and no net moment, has a gap that is 0.13 eV wider.", "Without a U, the gap in r²SCAN of a compound with moments on an open d shell can be several times too narrow."]}, "run_times": {"this_property": ["Our DFT code, r²SCAN finite-difference Γ-point phonons with their ground state (18 atoms, 54 k-points, spin-polarised): 2.7 min on 16 vCPUs (AMD EPYC).", "Our DFT code, r²SCAN single point with Berry-phase polarisation (18 atoms, 5×5×5 k-mesh, spin-polarised): 55 s on 4 vCPUs (AMD EPYC).", "Our DFT code, r²SCAN single point with Berry-phase polarisation, 13 runs (18 atoms, 5×5×5 k-mesh, spin-polarised): 38 s to 2.0 min each on 16 vCPUs, summing to 16 min.", "Our DFT code, HSE06 single point (18 atoms, 3×3×3 k-mesh, spin-polarised): 1.9 min on 16 vCPUs (Intel Xeon).", "Our DFT code, HSE06 DFPT permittivity and Born charges with their ground state (18 atoms, 3×3×3 k-mesh, 6×6×6 k-mesh for the field's response in a reduced basis, 2×2×2 k-mesh for the exact exchange in that response, spin-polarised): 40 min on 32 vCPUs (Intel Xeon).", "Our DFT code, PBEsol+U single point, 5 runs (18 atoms, spin-polarised): from 6 s (24 k-points, light settings) to 24 s (144 k-points) on 4 vCPUs (AMD EPYC), summing to 57 s.", "Our DFT code, PBEsol+U search for the lowest filling of the orbitals, 2 runs (18 atoms, 3×3×3 k-mesh, spin-polarised, light settings): 5 to 7 s each on 4 vCPUs (AMD EPYC).", "Our DFT code, PBEsol+U relaxation (18 atoms, 36 k-points, spin-polarised, 7 steps): 60 s on 4 vCPUs (AMD EPYC).", "Our DFT code, PBEsol+U single point with band energies, 3 runs (18 atoms, 144 k-points, spin-polarised): from 9 s (bands at 22 k-points) to 23 s (bands at 40 k-points) on 16 vCPUs, summing to 45 s.", "Our DFT code, PBEsol+U DFPT Γ-point phonons, permittivity and Born charges with their ground state (18 atoms, 54 k-points, 360-point k-mesh for the field's response in a reduced basis, spin-polarised): 13 min on 16 vCPUs (Intel Xeon).", "Together these used 31 vCPU-hours."]}}